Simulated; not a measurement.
{"formula": "TaNbMn2", "space_group": "P4/mmm", "property": "orbital make-up of the electronic states", "method": {"name": "r²SCAN, with Löwdin's projections of the states", "program": "our DFT code", "known_error": "In our tests on 61 crystals, our DFT code and VASP agreed within 0.05 eV on a centre and 1 point on a share nine times in ten, but another choice of orbitals often changes a share by 10 to 60% of itself, and typically moves a centre by 0.1 eV, or by 0.3 for an early metal's d and 0.7 for a metal's p."}, "notes": ["Our DFT code projects the states on free atoms' orbitals, made orthogonal by Löwdin's method, and our own script averages over energy, so counts and shares are approximate.", "A shell's centre is the mean energy of the middle 80% of its filled states, over all its element's atoms, and its marks are the means around their 10% and 90% points. Its count includes its share of the bonds, so a formally empty shell has one too.", "Energies are from the Fermi level, and states are counted down to −12 eV, or −17 for Ta 5d and Nb 4d. A shell may have gaps between its marks, so its centre is a mean and needn't be a level. Weight in a distant band can pull a mark far out, and the centre too.", "Densities of states are of both spins, and are converged to about 5%, except beside narrow peaks and in dips. Those at the Fermi level are averaged over about 0.1 eV, so beside a steep edge they take in its tail.", "The rest of the states lies in shells that aren't named, such as most elements' outer s, or in no orbital, as between the atoms. Most metals' empty p shells aren't projected on, so their neighbours' counts and shares take in part of that weight.", "These states are calculated without spin–orbit coupling, which would split Ta 5d."], "structure": {"cell": {"a": 3.047, "c": 6.098}, "sites": [["Ta", "1a", 0, 0, 0], ["Nb", "1b", 0, 0, 0.5], ["Mn", "2h", 0.5, 0.5, 0.2495]], "relaxed_in": "r²SCAN", "starting_structure": "a calculated one from the Alexandria database"}, "values": {"filled_shells": {"Ta 5d": {"electrons_per_atom": 4.0, "centre_eV": -2.88, "lower_mark_eV": -4.6, "upper_mark_eV": -1.3}, "Nb 4d": {"electrons_per_atom": 4.3, "centre_eV": -2.82, "lower_mark_eV": -4.5, "upper_mark_eV": -1.3}, "Mn 3d": {"electrons_per_atom": 5.9, "centre_eV": -1.95, "lower_mark_eV": -3.7, "upper_mark_eV": -0.8}}, "states_at_the_fermi_level_per_eV_per_atom": 0.27, "mean_states_per_eV_per_atom_in_ranges_from_the_fermi_level": {"−1.5 to 0 eV": 1.08, "−0.3 to 0 eV": 0.2, "0 to 0.3 eV": 0.29, "0 to 1.5 eV": 1.18}, "shares_at_the_fermi_level_percent": {"Mn 3d": 47, "Nb 4d": 16, "Ta 5d": 13, "the rest": 24}, "states_at_the_fermi_level_per_eV_per_atom_of_its_element": {"Ta 5d": 0.14, "Nb 4d": 0.18, "Mn 3d": 0.25}}, "ground_state": {"method": "r²SCAN", "program": "our DFT code", "energy_above_hull_meV_per_atom": 25, "magnetic_order": "none"}, "notes_on_the_results": {"notes": ["Within 1.5 eV of the Fermi level the density of states, per eV and atom and averaged over about 0.1 eV, is highest (2.84) at +1.15 eV. Within 1.5 eV of the Fermi level it is lowest (0.19) at −0.15 eV."]}, "run_times": {"this_property": ["Our DFT code, r²SCAN single point with density of states (4 atoms, 864 k-points, 5,324-point k-mesh for the density of states): 24 s on 4 vCPUs (AMD EPYC)."]}}